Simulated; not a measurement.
{"formula": "K2NpF6", "space_group": "Immm", "property": "relaxed structure and formation energy", "method": {"name": "r²SCAN+U (U = 1 eV on Np)", "program": "dft", "known_error": "On 18 oxides and halides of Np and Pu in our tests, each left out of the fit of its elements' energies, it missed measured formation enthalpies by 0.04 eV per atom on average, but, partly against estimated enthalpies, it put some halides 0.05 to 0.27 too low."}, "notes": ["A learned potential took the relaxation's first steps, and DFT finished it. No distortion of lower symmetry was looked for, except any that an order of spins or orbitals brings, so the crystal may be unstable against one.", "The values with spin–orbit coupling rest on a further run, with no atom moved and the spins started along c. All the others leave it out.", "The hull is built from a list of measured and predicted phases of these elements, in the same method. Most of those were relaxed by a learned potential and then loosely by DFT, which in a few left the potential's cell as it was.", "The energies of the metals with a U, and of O₂, F₂ and Cl₂, each have a shift that is fitted to measured formation enthalpies.", "In our tests on halides, partly against estimated enthalpies, the method favoured trivalent Np too much, by up to 0.25 eV per atom, which bears on the energy above the hull.", "A label such as F1 counts that element's sites, in the structure's order.", "The formation energy is relative to bcc K, Np's fitted energy and F₂'s fitted energy.", "The moments on neptunium are the spins alone, without the orbital moment, which opposes the spin and is usually as large or larger. The real moments on neptunium, and their order, may be quite different, or they may vanish.", "Neptunium has no stable isotope, so this crystal is radioactive.", "The formation energy isn't corrected for spin–orbit coupling.", "In our tests on NpO₂ and PuO₂, the gap in r²SCAN+U was 0.9 to 1.4 eV too narrow (against the measured gaps in McCleskey et al., J. Appl. Phys. 113, 013515, 2013).", "r²SCAN+U can choose the wrong magnetic order, or give one to a crystal that really has none."], "caution": "Some of these results are doubtful; see the notes after them.", "values": {"formation_energy_eV_per_atom": -3.639, "energy_above_hull_meV_per_atom": 0, "band_gap_eV": 2.42, "gap_is_direct": false, "least_direct_gap_eV": 2.44, "density_g_per_cm3": 4.67, "volume_Å3_per_atom": 16.95, "magnetic_order": "ferromagnetic", "kind_of_order_is_decided_in_this_method": false, "net_moment_μB_per_formula_unit": 3.0, "band_gap_with_spin_orbit_eV": 2.38, "dimensions_of_bonding": 3, "is_polar": false, "nearest_neighbours_Å": {"Np–F": 2.2, "K–F": 2.66}, "neighbours": {"K": "8 F (4 at 2.66, 2 at 2.71 and 2 at 2.75 Å) [distorted KF₈ cube]", "Np": "8 F (4 at 2.20 and 4 at 2.38 Å) [NpF₈ cube]", "F1": "2 Np at 2.38 Å (118° apart) and 2 K at 2.75 Å", "F2": "1 Np at 2.20 Å and 3 K (2 at 2.66 and 1 at 2.71 Å)"}, "lowest_mixture_of_other_formulas": [{"formula": "K7Np6F31", "space_group": "R3", "share_of_atoms": 0.638, "formation_energy_eV_per_atom": -3.763, "structure_is_by_analogy": true}, {"formula": "K5NpF9", "space_group": "Cmc2_1", "share_of_atoms": 0.362, "formation_energy_eV_per_atom": -3.365, "structure_is_by_analogy": true}], "energy_above_that_mixture_meV_per_atom": -20}, "structure": {"cell": {"a": 4.073, "b": 6.089, "c": 12.3}, "sites": [["K", "4i", 0, 0, 0.332], ["Np", "2a", 0, 0, 0], ["F", "4h", 0, 0.2979, 0.5], ["F", "8l", 0, 0.2232, 0.1409]], "relaxed_in": "r²SCAN+U (U = 1 eV on Np)", "before_relaxation": {"source": "a calculated one, made by putting other elements into a structure from the Materials Project or the Crystallography Open Database and relaxing it with the learned potential PET-OMat", "space_group": "Immm", "cell": {"a": 4.115, "b": 6.186, "c": 12.53}, "sites": [["K", "4i", 0, 0, 0.3323], ["Np", "2a", 0, 0, 0], ["F", "4h", 0, 0.3009, 0.5], ["F", "8l", 0, 0.2206, 0.139]]}}, "notes_on_the_results": {"notes": ["The lowest orders that were compared lie within 1 meV per magnetic atom of each other, so in this method the crystal would order only below about 10 K, if at all, unless other pairs of spins couple more strongly.", "Through its 8 F, Np shares edges with 2 Np. That count leaves out K.", "Another structure of this formula, one built by analogy with a form of K₂ThF₆, in space group P-62m, lies 6 meV per atom above the crystal.", "The relaxed crystal is itself among the listed phases, one built by analogy with a form of K₂UF₆.", "The magnetic order is undecided, since the lowest states are too close to rank with confidence.", "Occupations of the f shells' natural orbitals, out of 1 for each spin, with U = 1 eV on Np: Np, majority 1.00 × 3, 0.12, 0.09, 0.05, 0.04 and minority 0.11, 0.07, 0.05, 0.04, 0.03 × 2, 0.02. These 5f orbitals are found without spin–orbit coupling, which would mix them, so the real states are combinations of them.", "The electrons with a U may settle in several states, and this is the lowest that a search found in this cell.", "The band gap is indirect, from the zone-boundary point k = (0.5, 0, 0.5) to the zone-boundary point k = (0.5, 0.5, 0.5). Both edges of the gap belong to the majority spin. The least direct gap within one spin lies at the zone-boundary point k = (0.5, 0.5, 0). Here k is in the reciprocal axes of the conventional cell."]}, "run_times": {"relaxation_and_ground_state": ["r²SCAN+U single point, 15 runs: from 14 s (9 atoms, 60 k-points, light settings) to 76 s (18 atoms, 40 k-points, spin-polarised, light settings) on 4 vCPUs (Intel Xeon), summing to 8.3 min.", "r²SCAN+U single point (18 atoms, 120 k-points, spin-polarised): 14 s on 16 vCPUs (AMD EPYC).", "r²SCAN+U search for the lowest filling of the orbitals, 2 runs (9 atoms, 16 k-points, spin-polarised, light settings): 16 to 32 s each on 4 vCPUs (Intel Xeon).", "r²SCAN+U relaxation (9 atoms, 72 k-points, spin-polarised, 5 steps): 81 s on 4 vCPUs (Intel Xeon).", "r²SCAN+U single point with band energies, 2 runs (9 atoms, 240 k-points, spin-polarised): 22 s (bands at 45 k-points) and 29 s (bands at 78 k-points) on 16 vCPUs.", "r²SCAN+U single point with band energies (9 atoms, 48 k-points, bands at 16 k-points, spin-polarised): 42 s on 4 vCPUs (Intel Xeon).", "r²SCAN+U+SOC single point with band energies (9 atoms, 48 k-points, bands at 16 k-points): 2.9 min on 4 vCPUs (Intel Xeon).", "Together these used 73 vCPU-minutes."]}}